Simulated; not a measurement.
{"formula": "C13H12BF2N3", "space_group": "P-1", "property": "band gap", "method": {"name": "HSE06, without phonons or spin–orbit coupling, but for the values that name the coupling", "program": "dft", "known_error": ""}, "notes": ["Coordinates of k are in the reciprocal axes of the conventional cell."], "structure": {"cell": {"a": 7.326, "b": 8.293, "c": 10.753, "alpha": 69.72, "beta": 72.85, "gamma": 70.34}, "sites": [["C", "2i", 0.0289, 0.4797, 0.1982], ["C", "2i", 0.0368, 0.4506, 0.6911], ["C", "2i", 0.068, 0.6279, 0.8172], ["C", "2i", 0.2, 0.4928, 0.594], ["C", "2i", 0.2056, 0.1079, 0.458], ["C", "2i", 0.2349, 0.6683, 0.7206], ["C", "2i", 0.298, 0.6006, 0.6079], ["C", "2i", 0.3001, 0.1166, 0.9041], ["C", "2i", 0.3445, 0.8826, 0.273], ["C", "2i", 0.3946, 0.1086, 0.3551], ["C", "2i", 0.4053, 0.2274, 0.9016], ["C", "2i", 0.4136, 0.7724, 0.1889], ["C", "2i", 0.4563, 0.9933, 0.268], ["H", "2i", 0.0371, 0.6359, 0.3195], ["H", "2i", 0.0165, 0.6776, 0.9055], ["H", "2i", 0.0771, 0.1654, 0.4099], ["H", "2i", 0.1552, 0.5122, 0.1213], ["H", "2i", 0.1596, 0.1073, 0.9723], ["H", "2i", 0.1933, 0.1858, 0.5247], ["H", "2i", 0.2012, 0.9729, 0.5195], ["H", "2i", 0.2033, 0.886, 0.3423], ["H", "2i", 0.2521, 0.4421, 0.5058], ["H", "2i", 0.327, 0.688, 0.1913], ["H", "2i", 0.3473, 0.3119, 0.9691], ["H", "2i", 0.4235, 0.6345, 0.5317], ["B", "2i", 0.2372, 0.8846, 0.8397], ["N", "2i", 0.3336, 0.7772, 0.7361], ["N", "2i", 0.3685, 0.0086, 0.8219], ["N", "2i", 0.4953, 0.2133, 0.3521], ["F", "2i", 0.0484, 0.9911, 0.8217], ["F", "2i", 0.224, 0.7741, 0.9726]], "relaxed_in": "r²SCAN+rVV10", "starting_structure": "a measured one from the Crystallography Open Database"}, "values": {"band_gap_eV": 2.56, "gap_type": "indirect", "valence_top_at": "zone-boundary point k = (0.5, 0.5, 0)", "conduction_bottom_at": "zone-boundary point k = (0, 0.5, 0)", "least_direct_gap_eV": 2.63, "least_direct_gap_at": "zone-boundary point k = (0.5, 0.5, 0)", "band_gap_with_spin_orbit_eV": 2.56}, "ground_state": {"method": "r²SCAN+rVV10", "program": "dft", "energy_above_hull_meV_per_atom": 213, "band_gap_eV": 1.92, "magnetic_order": "none"}, "notes_on_the_results": {"notes": ["Spin–orbit coupling doesn't change the gap in r²SCAN on this structure, and so is taken not to change HSE06's.", "The remaining notes are on the crystal's structure and ground state.", "Its volume ends 6% smaller than in the measured structure from which it began. The calculation leaves out thermal and zero-point expansion."]}, "run_times": {"this_property": ["HSE06 single point with band energies (62 atoms, 18 k-points, bands at 6 k-points): 36 s on 32 vCPUs (AMD EPYC).", "r²SCAN single point, 2 runs (62 atoms): 7 s (18 k-points) and 18 s (75 k-points) on 16 vCPUs (AMD EPYC).", "r²SCAN single point with band energies, 3 runs (62 atoms, 18 k-points): from 15 s (bands at 45 k-points) to 25 s (bands at 95 k-points) on 16 vCPUs, summing to 62 s.", "r²SCAN+SOC single point with band energies (62 atoms, 18 k-points, with a search for the band edges over many further k-points): 29 s on 16 vCPUs (AMD EPYC).", "Together these used 50 vCPU-minutes.", "Of these, the runs added for a study of the band edges with spin–orbit coupling (methods run: r²SCAN, r²SCAN+SOC) used 31 vCPU-minutes.", "A calculation may also rest on runs that weren't added for it."]}}